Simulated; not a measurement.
{"formula": "Ba3VS5", "space_group": "Pnma", "property": "infrared spectrum", "method": {"name": "r²SCAN+rVV10, from the harmonic vibrations at Γ and the Born charges, with those charges from Berry phases, and with the electronic permittivity in HSE06", "program": "dft", "known_error": "In our tests of r²SCAN on 200 measured infrared and Raman lines of 41 crystals, half of the frequencies were within 1.6% and nine in ten within 7%, soft ones worst, but no intensity was compared with a measurement; none of those tests was on a magnet."}, "notes": ["In our tests HSE06's electronic permittivity was 5% below the measured one in MnO, and 7 to 25% below PBEsol+U's in four oxides.", "By symmetry, the optical modes are 16Ag + 11B1g + 16B2g + 11B3g, seen in Raman spectra alone; 15B1u + 10B2u + 15B3u, seen in infrared spectra alone; and 11Au, seen in neither.", "Only a few kinds of bond are examined in naming a mode's motion, so it may also stretch others.", "The lines are at their harmonic, transverse frequencies. Stability away from Γ wasn't calculated. Intensities are areas, averaged over directions and for a mole of the formula as it's written. A relative one has the largest as 100, and is null where symmetry forbids the line. Brackets give the direction of the field that is absorbed. Only the main shares of the kinetic energy are given.", "The remaining notes are on the crystal's structure and ground state.", "Without a U, the gap in r²SCAN+rVV10 of a compound with moments on an open d shell can be several times too narrow.", "r²SCAN+rVV10 can choose the wrong magnetic order, or give one to a crystal that really has none."], "structure": {"cell": {"a": 11.946, "b": 9.568, "c": 8.63}, "sites": [["Ba", "4c", 0.0216, 0.25, 0.1078], ["Ba", "8d", 0.1817, 0.0205, 0.587], ["V", "4c", 0.4048, 0.25, 0.8088], ["S", "4c", 0.2247, 0.25, 0.8633], ["S", "4c", 0.2646, 0.25, 0.3215], ["S", "4c", 0.4929, 0.25, 0.0281], ["S", "8d", 0.0526, 0.559, 0.1841]], "relaxed_in": "r²SCAN+rVV10", "starting_structure": "a guess, made by putting other elements into another crystal's structure, and relaxing or resizing it with learned potentials"}, "values": {"infrared_active_lines": 40, "strongest_line_cm-1": 457, "its_intensity_km_per_mol": 830, "total_intensity_km_per_mol": 3472, "highest_polar_longitudinal_frequency_cm-1": 504, "lines": [{"frequency_cm-1": 45, "symmetry": "Au", "relative_intensity": null, "raman_active": false, "kinetic_energy": "Ba 92%"}, {"frequency_cm-1": 46, "symmetry": "Ag", "relative_intensity": null, "raman_active": true, "kinetic_energy": "Ba 91%"}, {"frequency_cm-1": 48, "symmetry": "B1g", "relative_intensity": null, "raman_active": true, "kinetic_energy": "Ba 97%"}, {"frequency_cm-1": 54, "symmetry": "B3g", "relative_intensity": null, "raman_active": true, "kinetic_energy": "Ba 67%, S 25%"}, {"frequency_cm-1": 59, "symmetry": "B3g", "relative_intensity": null, "raman_active": true, "kinetic_energy": "Ba 86%"}, {"frequency_cm-1": 59, "symmetry": "B3u (∥ a)", "relative_intensity": 0, "raman_active": false, "kinetic_energy": "Ba 58%, S 29%"}, {"frequency_cm-1": 60, "symmetry": "B2g", "relative_intensity": null, "raman_active": true, "kinetic_energy": "Ba 89%"}, {"frequency_cm-1": 63, "symmetry": "Ag", "relative_intensity": null, "raman_active": true, "kinetic_energy": "Ba 63%, S 25%"}, {"frequency_cm-1": 64, "symmetry": "B1u (∥ c)", "relative_intensity": 2, "raman_active": false, "kinetic_energy": "Ba 89%"}, {"frequency_cm-1": 65, "symmetry": "Au", "relative_intensity": null, "raman_active": false, "kinetic_energy": "Ba 77%"}, {"frequency_cm-1": 67, "symmetry": "B2u (∥ b)", "relative_intensity": 0, "raman_active": false, "kinetic_energy": "Ba 90%"}, {"frequency_cm-1": 70, "symmetry": "Ag", "relative_intensity": null, "raman_active": true, "kinetic_energy": "Ba 78%"}, {"frequency_cm-1": 70, "symmetry": "B3g", "relative_intensity": null, "raman_active": true, "kinetic_energy": "Ba 88%"}, {"frequency_cm-1": 70, "symmetry": "Au", "relative_intensity": null, "raman_active": false, "kinetic_energy": "Ba 90%"}, {"frequency_cm-1": 70, "symmetry": "B2u (∥ b)", "relative_intensity": 0, "raman_active": false, "kinetic_energy": "Ba 95%"}, {"frequency_cm-1": 70, "symmetry": "B1u (∥ c)", "relative_intensity": 2, "raman_active": false, "kinetic_energy": "Ba 86%"}, {"frequency_cm-1": 71, "symmetry": "B2g", "relative_intensity": null, "raman_active": true, "kinetic_energy": "Ba 72%, S 23%"}, {"frequency_cm-1": 71, "symmetry": "B1g", "relative_intensity": null, "raman_active": true, "kinetic_energy": "Ba 87%"}, {"frequency_cm-1": 75, "symmetry": "B2u (∥ b)", "relative_intensity": 3, "raman_active": false, "kinetic_energy": "Ba 71%, S 29%"}, {"frequency_cm-1": 77, "symmetry": "B2g", "relative_intensity": null, "raman_active": true, "kinetic_energy": "Ba 90%"}, {"frequency_cm-1": 77, "symmetry": "Ag", "relative_intensity": null, "raman_active": true, "kinetic_energy": "Ba 87%"}, {"frequency_cm-1": 77, "symmetry": "Au", "relative_intensity": null, "raman_active": false, "kinetic_energy": "Ba 90%"}, {"frequency_cm-1": 78, "symmetry": "B3u (∥ a)", "relative_intensity": 0, "raman_active": false, "kinetic_energy": "Ba 92%"}, {"frequency_cm-1": 79, "symmetry": "B1g", "relative_intensity": null, "raman_active": true, "kinetic_energy": "Ba 93%"}, {"frequency_cm-1": 84, "symmetry": "B1u (∥ c)", "relative_intensity": 0, "raman_active": false, "kinetic_energy": "Ba 90%"}, {"frequency_cm-1": 85, "symmetry": "Ag", "relative_intensity": null, "raman_active": true, "kinetic_energy": "Ba 95%"}, {"frequency_cm-1": 87, "symmetry": "B1g", "relative_intensity": null, "raman_active": true, "kinetic_energy": "Ba 73%, S 18%"}, {"frequency_cm-1": 92, "symmetry": "B3u (∥ a)", "relative_intensity": 0, "raman_active": false, "kinetic_energy": "Ba 90%"}, {"frequency_cm-1": 94, "symmetry": "B2g", "relative_intensity": null, "raman_active": true, "kinetic_energy": "Ba 83%"}, {"frequency_cm-1": 96, "symmetry": "B1u (∥ c)", "relative_intensity": 4, "raman_active": false, "kinetic_energy": "Ba 87%"}, {"frequency_cm-1": 96, "symmetry": "B3g", "relative_intensity": null, "raman_active": true, "kinetic_energy": "Ba 88%"}, {"frequency_cm-1": 100, "symmetry": "B2g", "relative_intensity": null, "raman_active": true, "kinetic_energy": "Ba 73%, S 15%"}, {"frequency_cm-1": 102, "symmetry": "Au", "relative_intensity": null, "raman_active": false, "kinetic_energy": "S 87%", "motion": "turns VS₄ groups"}, {"frequency_cm-1": 107, "symmetry": "B3u (∥ a)", "relative_intensity": 9, "raman_active": false, "kinetic_energy": "Ba 74%, S 18%"}, {"frequency_cm-1": 107, "symmetry": "B3g", "relative_intensity": null, "raman_active": true, "kinetic_energy": "S 91%"}, {"frequency_cm-1": 112, "symmetry": "B1g", "relative_intensity": null, "raman_active": true, "kinetic_energy": "S 89%", "motion": "turns VS₄ groups"}, {"frequency_cm-1": 114, "symmetry": "Ag", "relative_intensity": null, "raman_active": true, "kinetic_energy": "S 49%, Ba 37%", "motion": "shifts VS₄ groups"}, {"frequency_cm-1": 114, "symmetry": "B2u (∥ b)", "relative_intensity": 9, "raman_active": false, "kinetic_energy": "S 79%, Ba 16%"}, {"frequency_cm-1": 116, "symmetry": "B3g", "relative_intensity": null, "raman_active": true, "kinetic_energy": "S 81%, Ba 19%", "motion": "turns VS₄ groups"}, {"frequency_cm-1": 117, "symmetry": "B3u (∥ a)", "relative_intensity": 25, "raman_active": false, "kinetic_energy": "Ba 53%, S 36%"}, {"frequency_cm-1": 122, "symmetry": "B1u (∥ c)", "relative_intensity": 5, "raman_active": false, "kinetic_energy": "S 57%, V 30%", "motion": "shifts VS₄ groups"}, {"frequency_cm-1": 122, "symmetry": "Au", "relative_intensity": null, "raman_active": false, "kinetic_energy": "S 89%", "motion": "turns VS₄ groups"}, {"frequency_cm-1": 123, "symmetry": "B2g", "relative_intensity": null, "raman_active": true, "kinetic_energy": "S 61%, Ba 28%"}, {"frequency_cm-1": 125, "symmetry": "B3u (∥ a)", "relative_intensity": 0, "raman_active": false, "kinetic_energy": "S 59%, Ba 36%"}, {"frequency_cm-1": 127, "symmetry": "Ag", "relative_intensity": null, "raman_active": true, "kinetic_energy": "S 83%, Ba 15%"}, {"frequency_cm-1": 129, "symmetry": "B2u (∥ b)", "relative_intensity": 38, "raman_active": false, "kinetic_energy": "S 72%, Ba 24%"}, {"frequency_cm-1": 129, "symmetry": "B2u (∥ b)", "relative_intensity": 7, "raman_active": false, "kinetic_energy": "S 95%", "motion": "turns VS₄ groups"}, {"frequency_cm-1": 129, "symmetry": "B3g", "relative_intensity": null, "raman_active": true, "kinetic_energy": "S 76%, Ba 23%"}, {"frequency_cm-1": 131, "symmetry": "B1u (∥ c)", "relative_intensity": 2, "raman_active": false, "kinetic_energy": "S 77%", "motion": "turns VS₄ groups"}, {"frequency_cm-1": 131, "symmetry": "B1g", "relative_intensity": null, "raman_active": true, "kinetic_energy": "S 83%", "motion": "turns VS₄ groups"}, {"frequency_cm-1": 132, "symmetry": "Ag", "relative_intensity": null, "raman_active": true, "kinetic_energy": "S 80%"}, {"frequency_cm-1": 133, "symmetry": "B2g", "relative_intensity": null, "raman_active": true, "kinetic_energy": "S 76%, Ba 18%", "motion": "turns VS₄ groups"}, {"frequency_cm-1": 133, "symmetry": "B3u (∥ a)", "relative_intensity": 2, "raman_active": false, "kinetic_energy": "S 79%", "motion": "turns VS₄ groups"}, {"frequency_cm-1": 136, "symmetry": "B1u (∥ c)", "relative_intensity": 44, "raman_active": false, "kinetic_energy": "S 56%, Ba 37%"}, {"frequency_cm-1": 139, "symmetry": "B1g", "relative_intensity": null, "raman_active": true, "kinetic_energy": "S 92%"}, {"frequency_cm-1": 141, "symmetry": "Au", "relative_intensity": null, "raman_active": false, "kinetic_energy": "S 97%"}, {"frequency_cm-1": 144, "symmetry": "B2g", "relative_intensity": null, "raman_active": true, "kinetic_energy": "S 46%, Ba 35%, V 19%", "motion": "shifts VS₄ groups"}, {"frequency_cm-1": 145, "symmetry": "Ag", "relative_intensity": null, "raman_active": true, "kinetic_energy": "S 79%"}, {"frequency_cm-1": 146, "symmetry": "B1u (∥ c)", "relative_intensity": 7, "raman_active": false, "kinetic_energy": "S 88%"}, {"frequency_cm-1": 148, "symmetry": "B3u (∥ a)", "relative_intensity": 2, "raman_active": false, "kinetic_energy": "S 93%"}, {"frequency_cm-1": 157, "symmetry": "B2g", "relative_intensity": null, "raman_active": true, "kinetic_energy": "S 80%"}, {"frequency_cm-1": 158, "symmetry": "B2u (∥ b)", "relative_intensity": 12, "raman_active": false, "kinetic_energy": "S 85%"}, {"frequency_cm-1": 159, "symmetry": "Au", "relative_intensity": null, "raman_active": false, "kinetic_energy": "S 75%, Ba 22%"}, {"frequency_cm-1": 161, "symmetry": "B2u (∥ b)", "relative_intensity": 6, "raman_active": false, "kinetic_energy": "S 88%", "motion": "bends VS₄ groups"}, {"frequency_cm-1": 162, "symmetry": "B3g", "relative_intensity": null, "raman_active": true, "kinetic_energy": "S 78%"}, {"frequency_cm-1": 162, "symmetry": "B1g", "relative_intensity": null, "raman_active": true, "kinetic_energy": "S 82%"}, {"frequency_cm-1": 167, "symmetry": "B1g", "relative_intensity": null, "raman_active": true, "kinetic_energy": "S 83%", "motion": "bends VS₄ groups"}, {"frequency_cm-1": 169, "symmetry": "Ag", "relative_intensity": null, "raman_active": true, "kinetic_energy": "S 89%"}, {"frequency_cm-1": 172, "symmetry": "B3u (∥ a)", "relative_intensity": 32, "raman_active": false, "kinetic_energy": "S 86%"}, {"frequency_cm-1": 174, "symmetry": "B1u (∥ c)", "relative_intensity": 2, "raman_active": false, "kinetic_energy": "S 87%"}, {"frequency_cm-1": 175, "symmetry": "B3g", "relative_intensity": null, "raman_active": true, "kinetic_energy": "S 92%", "motion": "bends VS₄ groups"}, {"frequency_cm-1": 184, "symmetry": "Au", "relative_intensity": null, "raman_active": false, "kinetic_energy": "S 88%", "motion": "bends VS₄ groups"}, {"frequency_cm-1": 184, "symmetry": "Ag", "relative_intensity": null, "raman_active": true, "kinetic_energy": "S 71%, V 22%", "motion": "bends VS₄ groups"}, {"frequency_cm-1": 184, "symmetry": "B2g", "relative_intensity": null, "raman_active": true, "kinetic_energy": "S 96%", "motion": "bends VS₄ groups"}, {"frequency_cm-1": 187, "symmetry": "B3u (∥ a)", "relative_intensity": 0, "raman_active": false, "kinetic_energy": "S 77%, V 16%", "motion": "bends VS₄ groups"}, {"frequency_cm-1": 188, "symmetry": "B1u (∥ c)", "relative_intensity": 0, "raman_active": false, "kinetic_energy": "S 95%", "motion": "bends VS₄ groups"}, {"frequency_cm-1": 193, "symmetry": "B2g", "relative_intensity": null, "raman_active": true, "kinetic_energy": "S 85%", "motion": "bends VS₄ groups"}, {"frequency_cm-1": 195, "symmetry": "B2u (∥ b)", "relative_intensity": 0, "raman_active": false, "kinetic_energy": "S 61%, V 29%", "motion": "bends VS₄ groups"}, {"frequency_cm-1": 195, "symmetry": "Ag", "relative_intensity": null, "raman_active": true, "kinetic_energy": "S 92%", "motion": "bends VS₄ groups"}, {"frequency_cm-1": 196, "symmetry": "B1u (∥ c)", "relative_intensity": 0, "raman_active": false, "kinetic_energy": "S 88%", "motion": "bends VS₄ groups"}, {"frequency_cm-1": 198, "symmetry": "B2g", "relative_intensity": null, "raman_active": true, "kinetic_energy": "S 91%"}, {"frequency_cm-1": 198, "symmetry": "Au", "relative_intensity": null, "raman_active": false, "kinetic_energy": "S 71%, V 23%", "motion": "bends VS₄ groups"}, {"frequency_cm-1": 203, "symmetry": "B3u (∥ a)", "relative_intensity": 3, "raman_active": false, "kinetic_energy": "S 86%", "motion": "bends VS₄ groups"}, {"frequency_cm-1": 204, "symmetry": "B3g", "relative_intensity": null, "raman_active": true, "kinetic_energy": "S 72%, V 22%", "motion": "bends VS₄ groups"}, {"frequency_cm-1": 209, "symmetry": "Ag", "relative_intensity": null, "raman_active": true, "kinetic_energy": "S 85%", "motion": "bends VS₄ groups"}, {"frequency_cm-1": 209, "symmetry": "B2g", "relative_intensity": null, "raman_active": true, "kinetic_energy": "S 86%", "motion": "bends VS₄ groups"}, {"frequency_cm-1": 210, "symmetry": "B1g", "relative_intensity": null, "raman_active": true, "kinetic_energy": "S 79%, V 16%", "motion": "bends VS₄ groups"}, {"frequency_cm-1": 214, "symmetry": "B1u (∥ c)", "relative_intensity": 0, "raman_active": false, "kinetic_energy": "S 80%, V 19%", "motion": "bends VS₄ groups"}, {"frequency_cm-1": 221, "symmetry": "B3u (∥ a)", "relative_intensity": 0, "raman_active": false, "kinetic_energy": "S 86%", "motion": "bends VS₄ groups"}, {"frequency_cm-1": 399, "symmetry": "B3u (∥ a)", "relative_intensity": 10, "raman_active": false, "kinetic_energy": "S 97%", "motion": "stretches V–S symmetrically"}, {"frequency_cm-1": 403, "symmetry": "B1u (∥ c)", "relative_intensity": 2, "raman_active": false, "kinetic_energy": "S 99%", "motion": "stretches V–S symmetrically"}, {"frequency_cm-1": 407, "symmetry": "Ag", "relative_intensity": null, "raman_active": true, "kinetic_energy": "S 95%", "motion": "stretches V–S"}, {"frequency_cm-1": 409, "symmetry": "B2g", "relative_intensity": null, "raman_active": true, "kinetic_energy": "S 97%", "motion": "stretches V–S symmetrically"}, {"frequency_cm-1": 444, "symmetry": "B3u (∥ a)", "relative_intensity": 53, "raman_active": false, "kinetic_energy": "S 62%, V 38%", "motion": "stretches V–S antisymmetrically"}, {"frequency_cm-1": 447, "symmetry": "Ag", "relative_intensity": null, "raman_active": true, "kinetic_energy": "S 64%, V 36%", "motion": "stretches V–S antisymmetrically"}, {"frequency_cm-1": 449, "symmetry": "B1u (∥ c)", "relative_intensity": 2, "raman_active": false, "kinetic_energy": "S 59%, V 41%", "motion": "stretches V–S antisymmetrically"}, {"frequency_cm-1": 456, "symmetry": "Au", "relative_intensity": null, "raman_active": false, "kinetic_energy": "S 52%, V 48%", "motion": "stretches V–S antisymmetrically"}, {"frequency_cm-1": 457, "symmetry": "B2u (∥ b)", "relative_intensity": 100, "raman_active": false, "kinetic_energy": "S 52%, V 48%", "motion": "stretches V–S antisymmetrically"}, {"frequency_cm-1": 458, "symmetry": "B2g", "relative_intensity": null, "raman_active": true, "kinetic_energy": "S 62%, V 38%", "motion": "stretches V–S antisymmetrically"}, {"frequency_cm-1": 474, "symmetry": "B3g", "relative_intensity": null, "raman_active": true, "kinetic_energy": "S 54%, V 46%", "motion": "stretches V–S antisymmetrically"}, {"frequency_cm-1": 475, "symmetry": "B1g", "relative_intensity": null, "raman_active": true, "kinetic_energy": "S 55%, V 45%", "motion": "stretches V–S antisymmetrically"}, {"frequency_cm-1": 488, "symmetry": "Ag", "relative_intensity": null, "raman_active": true, "kinetic_energy": "S 52%, V 48%", "motion": "stretches V–S antisymmetrically"}, {"frequency_cm-1": 491, "symmetry": "B2g", "relative_intensity": null, "raman_active": true, "kinetic_energy": "S 53%, V 47%", "motion": "stretches V–S antisymmetrically"}, {"frequency_cm-1": 492, "symmetry": "B1u (∥ c)", "relative_intensity": 33, "raman_active": false, "kinetic_energy": "S 53%, V 47%", "motion": "stretches V–S antisymmetrically"}, {"frequency_cm-1": 493, "symmetry": "B3u (∥ a)", "relative_intensity": 0, "raman_active": false, "kinetic_energy": "S 53%, V 47%", "motion": "stretches V–S antisymmetrically"}]}, "ground_state": {"method": "r²SCAN+rVV10", "program": "dft", "energy_above_hull_meV_per_atom": 0, "magnetic_order": "antiferromagnetic"}, "notes_on_the_results": {"notes": ["The Born charges, as means over directions and each element's atoms, are 2.70 for Ba, 2.76 for V and −2.17 for S. A line's dipole needn't follow from the mean Born charges, since their principal values run from 1.89 to 3.13 for Ba, from 1.45 to 3.43 for V and from −3.60 to −1.16 for S."]}, "run_times": {"this_property": ["r²SCAN+rVV10 finite-difference Γ-point phonons with their ground state (36 atoms, 54 k-points, spin-polarised): 2.1 h on 16 vCPUs (Intel Xeon).", "r²SCAN+rVV10 single point with Berry-phase polarisation, 33 runs (36 atoms, 80 k-points, spin-polarised): 73 s to 8.6 min each on 16 vCPUs, summing to 2.1 h.", "HSE06 single point (36 atoms, 12 k-points, spin-polarised): 2.1 min on 16 vCPUs (Intel Xeon).", "HSE06 DFPT permittivity and Born charges with their ground state (36 atoms, 12 k-points, further k-points of its own for the field's response, spin-polarised): 48 min on 32 vCPUs (Intel Xeon).", "Together these used 94 vCPU-hours."]}}